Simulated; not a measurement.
{"formula": "NpSnBr6", "space_group": "P-31c", "property": "Mössbauer parameters", "of": {"nucleus": "119Sn"}, "method": {"name": "r²SCAN", "program": "dft", "known_error": "In our tests its isomer shifts missed 27 measured ones by 0.12 mm/s on average, and its splittings were typically a quarter off, and too large for tin(II)."}, "notes": ["The parameters are for atoms at rest. Velocities are for the γ ray of 23.87 keV. They are calculated without the U, on the structure and in the magnetic order that r²SCAN+U gave. The splitting has the sign of eQVzz, for the excited level's tabulated quadrupole moment Q of −132 mb (Stone, IAEA, INDC(NDS)-0833, 2021).", "The hyperfine field rests on the calculated magnetic order, leaves out its orbital and dipolar parts, and isn't given as a value. At Sb in Pd₂MnSb it was 15% too large (Phys. Rev. C 13, OSTI 7362589).", "The isomer shift is against CaSnO₃ or SnO₂, from the density at the nucleus by a straight line that is fitted to the measured shifts of 27 sites. How well it ranks similar crystals hasn't been tested.", "Spin–orbit coupling is left out, which can move the gradients at and beside Np and Sn. In our tests it moved some heavy elements' by next to nothing, and Bi's in Bi₂Se₃ by over half.", "The gradients are those of the magnetic state, whose order, uneven filling of the orbitals or slight distortion can give a site a gradient or an asymmetry that the structure's symmetry forbids.", "The remaining notes are on the crystal's structure and ground state.", "The ground state's moments on neptunium are the spins alone, without the orbital moments that spin–orbit coupling brings. The real moments on neptunium, and their order, may be quite different, or they may vanish.", "r²SCAN+U can choose the wrong magnetic order, or give one to a crystal that really has none."], "caution": "The crystal's structure or ground state is in some doubt; see the notes after the results.", "structure": {"cell": {"a": 7.048, "c": 13.082}, "sites": [["Np", "2c", "1/3", "2/3", 0.25], ["Sn", "2b", 0, 0, 0], ["Br", "12i", 0.004, 0.3496, 0.1285]], "relaxed_in": "r²SCAN+U (U = 1 eV on Np)", "starting_structure": "a calculated one, made by putting other elements into a structure from the Materials Project or the Crystallography Open Database and relaxing it with the learned potential PET-OMat"}, "values": {"sites": {"Sn": {"isomer_shift_mm_per_s": 4.15, "quadrupole_splitting_mm_per_s": 0.01, "Vzz_1e21_V_per_m2": -0.091, "asymmetry": 0, "Vzz_axis": "along c", "contact_hyperfine_field_T": null}}}, "ground_state": {"method": "r²SCAN+U", "program": "dft", "energy_above_hull_meV_per_atom": 76, "magnetic_order": "ferromagnetic", "kind_of_order_is_decided_in_this_method": false}, "notes_on_the_results": {"notes": ["At Sn the calculation gives a contact hyperfine field of −23.0 T, counted as positive along the crystal's net spin moment.", "By Löwdin's projections, Sn's valence shell holds 1.93 s and 1.40 p electrons, of which the p orbital along the axis of Vzz holds 0.47 electrons, and the two across it 0.46 each on average. These counts move charge from anions to cations, so they compare only between sites with like neighbours, and to about 0.03 electron. In our tests an imbalance of under 0.2 electron followed the gradient poorly. In a few test crystals an s electron was worth about +3.6 mm/s of shift, and a p electron −0.4.", "The remaining notes are on the crystal's structure and ground state.", "The magnetic order is undecided, since the lowest states are too close to rank with confidence. The spins lie 7.0 Å or more apart and hardly couple, so they would be paramagnetic at all but the lowest temperatures.", "The gap depends on the order: in r²SCAN+U and on the same k-points, another state, with opposed spins and no net moment, has a gap that is 0.13 eV wider.", "The electrons with a U may settle in several states, and this is the lowest that a search found in this cell."]}, "run_times": {"this_property": ["r²SCAN single point (16 atoms, 32 k-points, spin-polarised): 86 s on 4 vCPUs (Intel Xeon).", "r²SCAN single point, 2 runs (16 atoms, 75 k-points, spin-polarised): 27 to 31 s each on 16 vCPUs.", "r²SCAN single point with electric field gradients (16 atoms, 75 k-points, spin-polarised): 22 s on 16 vCPUs (Intel Xeon).", "Together these used 27 vCPU-minutes."]}}